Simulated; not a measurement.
{"subject": "Diffusion of one Ag adatom on two layers of pseudomorphic Ag on Pt(111)", "series": ["Adatoms on two layers of pseudomorphic Ag on Pt(111), in which the adatom changes", "Ag adatoms on Pt(111), with a pseudomorphic cap beneath them, in which the cap changes"], "substrate": "The cell has Ag₃₂Pt₄₈ and one adatom, in 11.08 × 11.08 Å at 60°, and is 24.6 Å high. It was cut from the fcc crystal (a = 3.918 Å in PBEsol), with close-packed rows along x, and its lowest 32 atoms are held. The added element's arrangement is a chosen model, begun on the sites that continue the metal's own stacking, and wasn't compared with others, such as mixed, clustered or misfitted ones. The clean slab was relaxed in each semilocal method, also from one random shake, which found nothing lower by over 0.02 eV. No other reconstruction was tried, whatever the real face does.", "method": {"PBEsol": "Plane-wave PAW in the DFT code, with a cutoff of 420 eV (the middle of a smooth one), 3 × 3 k-points centred on Γ, Gaussian smearing of 0.15 eV extrapolated to zero, and a dipole correction. Sites and saddles were run without spin, unless a test of each found a lower magnetic state. Each site and saddle is converged to 0.03 eV/Å on DFT's own forces, and each saddle's DFT curvature along its path is negative or nearly zero, unless a doubt says otherwise. Forces had an SCF tolerance of 1e-6 eV an atom, which is looser than the default. Each energy had the default, and the program's search for lower electronic states. In a magnetic slab that search keeps the order of the slab's moments.", "r²SCAN+rVV10": "Converged in the same way at its own lattice constant (+0.2%), with a cutoff of 570 eV. Its points began at PBEsol's, and it had no search of its own for other sites or paths.", "RPBE": "Converged in the same way at its own lattice constant (+1.9%), with a cutoff of 420 eV. Its points began at PBEsol's, and it had no search of its own for other sites or paths.", "search": "The learned potential PET-MAD-S v1.6.0, corrected to this case's 9 PBEsol points, proposed the structures. From 6 unlike places it found 2 sites and traced 1 path between sites, and 4 exchanges with one surface atom, of which DFT followed the lowest if it came within about 0.6 eV of the hops. Every energy here is DFT's, but which sites a saddle joins, and the stability of each point in other directions, rest on that corrected potential. An exchange that DFT didn't follow can still end far below the adatom's lowest site.", "left_out": "The energies have no zero-point or thermal part, and no spin–orbit coupling. The cell is neutral, and the surface has no defects but those named."}, "known_errors": ["No measurement on a strained, capped, alloyed or partly covered metal was compared. Against 87 measured barriers on flat faces, mostly of metals, r²SCAN+rVV10's median error is 26% (0.08 eV), more often too high than too low, which misses our mark of 20%. Between cases that share an adatom or a substrate and differ by over 0.1 eV, it has the right order in 169 of 186 pairs, with a mean error of 47% of the mean difference. The measurements have errors too, and those of different laboratories sometimes differ severalfold. On the 67 that all three have, the median errors are 25% in r²SCAN+rVV10, 26% in PBEsol and 19% in RPBE.", "Against 26 measured adsorption energies of metal atoms, nearly all on metals, r²SCAN+rVV10's median error is 26% (0.53 eV; always guessing the measured median gives 15%), and it binds too strongly in 21. That misses our mark of 10%.", "A harder search from other starts, begun on another potential, was made for 24 random cases of this sort. It changed none of 31 barriers by over 0.03 eV, and 2 more had a value in only one of the searches. Rearranged structures are only met by chance, and it met one over 0.1 eV below the usual search's lowest in 1 of those cases. In one its lowest site was 1.6 eV (20%) higher.", "In 15 random cases on flat metals, two more layers with a finer k-mesh and more vacuum changed barriers by a mean of 0.01 eV (2% of their mean size) and at most 0.03 eV, and adsorption energies by a mean of 0.04 eV (1% or less of their mean size) and at most 0.14 eV. In 1 case the larger cell gave no barrier. In one more the two cells' lowest sites were unlike structures, 2.8 eV apart.", "In 11 random cases on flat metals, a wider cell changed barriers by a mean of 0.01 eV (3% of their mean size) and at most 0.07 eV, and adsorption energies by a mean of 0.04 eV (1% of their mean size) and at most 0.11 eV. In one more the two cells' lowest sites were unlike structures, 1.1 eV apart."], "meanings": "An adsorption energy is from the clean slab and the free atom, and is negative where the atom binds. A barrier for hopping is the highest saddle on the lowest route that was found from the adatom's lowest site to a copy of it, less that site's energy. A structure counts as rearranged, and not as a site, if an atom of the slab has left its place, or if the adatom lies over 2 Å below where it would touch the slab from above (by covalent radii).", "doubts": ["Some of these results are doubtful; see the notes after them."], "energies_eV": {"barrier for hopping, in the easiest direction": {"PBEsol": 0.045, "r²SCAN+rVV10": 0.038, "RPBE": 0.021}, "adsorption energy": {"PBEsol": -2.395, "r²SCAN+rVV10": -2.466, "RPBE": -1.586}}, "agreement_between_methods": ["The barrier for hopping spans 0.024 eV among these 3 methods, or 69% of their mean size.", "The adsorption energy spans 0.880 eV among these 3 methods, or 41% of their mean size.", "They agree on the sign of each energy that more than one of them gives."], "rates_per_second": {"about": "At 25, 100, 250 and 400 °C, for crossing one copy of that saddle from the site that its barrier counts from, by transition-state theory with no tunnelling or recrossing. Every method takes PBEsol's prefactors, which treat the adatom alone, on a held slab, as a quantum harmonic oscillator. The prefactors haven't been checked against measurements, and an error of 0.1 eV in a barrier changes a rate 49-fold at 25 °C and 5.6-fold at 400 °C.", "hopping, in the easiest direction": {"prefactor": "1.3e12, 1.3e12, 1.3e12, 1.3e12 (from vibrations of 1.7, 1.7 and 3.9 THz at the site, and 2.2 and 3.9 THz across the saddle)", "note": "The barrier is under 3 kT from 25 °C in PBEsol, r²SCAN+rVV10 and RPBE. The motion is then no longer by separate hops, and the rate is only a scale.", "PBEsol": "2.2e11, 3.1e11, 4.7e11, 5.9e11", "r²SCAN+rVV10": "2.9e11, 3.9e11, 5.5e11, 6.6e11", "RPBE": "5.6e11, 6.6e11, 8.0e11, 8.9e11", "fastest_over_slowest": "2.5, 2.1, 1.7, 1.5"}}, "routes_in_PBEsol": {"barrier for hopping, in the easiest direction": "Routes of this height span the whole plane. On the corrected potential one of them has 2 moves, of 1.6 and 1.6 Å, and advances by (2.8, 0.0) Å."}, "sites_and_saddles_in_PBEsol": {"lowest site": {"place": "an fcc hollow (above no atom of the second layer)", "nearest_neighbours_A": "3 Ag at 2.70", "height_over_the_clean_slab's_outermost_atom_A": 2.13, "most_displaced_atom_of_the_slab": "Ag, by 0.04 Å", "adatom's_Bader_charge_e": 0.05, "adatom's_Hirshfeld_moment_muB": 0.0, "change_in_the_work_function_eV": -0.34, "atoms_around_the_adatom_A": "Ag 0.00 0.00 0.00; Ag -1.40 -0.81 -2.16; Ag 1.41 -0.81 -2.16; Ag 0.00 1.62 -2.16; Ag 0.00 -3.20 -2.11; Ag -2.77 1.60 -2.11; Ag 2.77 1.60 -2.11"}, "saddle of the hop": {"energy_over_the_lowest_site_eV": 0.045, "place": "a bridge", "nearest_neighbours_A": "1 Ag at 2.64, 1 Ag at 2.65, 1 Ag at 3.08, 1 Ag at 3.11", "height_over_the_clean_slab's_outermost_atom_A": 2.12, "most_displaced_atom_of_the_slab": "Ag, by 0.12 Å", "adatom's_Bader_charge_e": 0.05, "adatom's_Hirshfeld_moment_muB": 0.0, "change_in_the_work_function_eV": -0.33, "adatom's_rough_share_of_the_motion_along_the_path": 0.98, "atoms_around_the_adatom_A": "Ag 0.00 0.00 0.00; Ag -1.43 0.01 -2.22; Ag 1.43 0.01 -2.22; Ag 0.00 -2.34 -2.00; Ag 0.00 2.37 -2.01; Ag -2.78 -2.39 -2.11; Ag 2.78 -2.39 -2.11; Ag -2.78 2.42 -2.12; Ag 2.78 2.42 -2.12"}, "other site 1": {"energy_over_the_lowest_site_eV": 0.005, "place": "an hcp hollow (above an atom of the second layer)", "nearest_neighbours_A": "1 Ag at 2.70, 2 Ag at 2.71", "height_over_the_clean_slab's_outermost_atom_A": 2.14, "most_displaced_atom_of_the_slab": "Ag, by 0.04 Å", "adatom's_Bader_charge_e": 0.05, "adatom's_Hirshfeld_moment_muB": 0.0, "change_in_the_work_function_eV": -0.34, "atoms_around_the_adatom_A": "Ag 0.00 0.00 0.00; Ag 1.40 0.81 -2.17; Ag -1.41 0.80 -2.17; Ag -0.01 -1.62 -2.17; Ag -0.01 3.19 -2.12; Ag 2.76 -1.60 -2.12; Ag -2.78 -1.60 -2.12"}}, "clean_surface": {"work_function_eV": {"PBEsol": 4.76, "r²SCAN+rVV10": 4.68, "RPBE": 4.41}, "top_layer's_d_band_centre_from_the_Fermi_level_eV": {"PBEsol": {"Ag": -4.13}}, "largest_Hirshfeld_moment_of_an_atom_muB": {"PBEsol": 0.0, "r²SCAN+rVV10": 0.27, "RPBE": 0.0}}, "free_atom": {"moment_muB": {"PBEsol": 1.0, "r²SCAN+rVV10": 1.0, "RPBE": 1.0}}, "notes_on_the_results": {"doubts": ["The clean slab is magnetic in r²SCAN+rVV10 (up to 0.27 μB on an atom), but not in PBEsol and RPBE. That magnetism may be an error of the functional, which its values then carry."]}, "run_times": ["r²SCAN+rVV10 relaxation of a bulk metal in the DFT code (1 atoms): 10 s on 8 vCPUs (AMD EPYC).", "r²SCAN+rVV10 relaxation of a clean slab (80 atoms): 1,376 s on 16 vCPUs (AMD EPYC).", "PBEsol relaxation of a bulk metal in the DFT code (1 atoms): 7 s on 8 vCPUs (AMD EPYC).", "PBEsol relaxation of a clean slab, 2 runs (80 atoms): 58 to 284 s each on 16 vCPUs (AMD EPYC).", "search for sites and paths on the learned potential PET-MAD-S v1.6.0 (81 atoms): 256 s on 8 vCPUs (AMD EPYC).", "PBEsol single points that steer the search in the DFT code, 2 runs (81 atoms): 14 to 17 s each on one H100.", "search for sites and paths on the learned potential PET-MAD-S v1.6.0, corrected to the DFT points so far, 2 runs (81 atoms): 196 to 407 s each on 8 vCPUs (AMD EPYC).", "PBEsol points that settle a minimum, and its search for lower states, in the DFT code, 2 runs (81 atoms): 32 to 37 s each on one H100.", "PBEsol points that settle a saddle, and its search for lower states, in the DFT code (81 atoms): 44 s on one H100.", "PBEsol single point of a clean slab, with the search for lower states, in the DFT code (80 atoms): 21 s on one H100.", "PBEsol states of a free atom in the DFT code (1 atoms): 9 s on 8 vCPUs (AMD EPYC).", "PBEsol single points for the adatom's vibrations in the DFT code, 2 runs (81 atoms): 21 to 26 s each on one H100.", "r²SCAN+rVV10 single point of a clean slab, with the search for lower states, in the DFT code (80 atoms): 51 s on one H100.", "r²SCAN+rVV10 states of a free atom in the DFT code (1 atoms): 38 s on 8 vCPUs (AMD EPYC).", "r²SCAN+rVV10 points that settle a minimum, and its search for lower states, in the DFT code, 2 runs (81 atoms): 50 to 51 s each on one H100.", "r²SCAN+rVV10 points that settle a saddle, and its search for lower states, in the DFT code (81 atoms): 61 s on one H100.", "RPBE relaxation of a bulk metal in the DFT code (1 atoms): 8 s on 8 vCPUs (AMD EPYC).", "RPBE relaxation of a clean slab, 2 runs (80 atoms): 76 to 295 s each on 16 vCPUs (AMD EPYC).", "RPBE single point of a clean slab, with the search for lower states, in the DFT code (80 atoms): 27 s on one H100.", "RPBE states of a free atom in the DFT code (1 atoms): 10 s on 8 vCPUs (AMD EPYC).", "RPBE points that settle a minimum, and its search for lower states, in the DFT code, 2 runs (81 atoms): 36 to 40 s each on one H100.", "RPBE points that settle a saddle, and its search for lower states, in the DFT code (81 atoms): 36 s on one H100."]}